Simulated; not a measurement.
{"formula": "Tc3Se4I", "space_group": "P2_1/c", "property": "point defect", "of": {"defect": "F on I's site"}, "method": {"name": "r²SCAN+rVV10 supercell at one k-point, searched from several starting structures in PBEsol, corrected for its size, and set against HSE06's band edges", "program": "VASP 6.6.1, with our DFT code for the band edges and the permittivity, and pydefect 0.10.1 for the correction"}, "notes": ["Charges from +2 to −2 were calculated, in a supercell of 64 atoms whose images lie 11.3 Å apart. There, at one mean-value k-point, away from Γ, VASP relaxed 18 defect structures with PBEsol, and then, with r²SCAN+rVV10, the best at each charge that the defect held. A relaxation stops, often at its first step in the second functional, once it is predicted to gain under 4 meV more in the first or 8 meV in the second, and that gain is counted. One that runs out of steps may have up to 50 meV left. The size correction (after Kumagai and Oba) uses a static permittivity of 8.2 to 11.9 by axis.", "F₂ and I₂ are taken as no richer than at 1000 K and 1 bar, and all else is at 0 K.", "The remaining notes are on the crystal's structure and ground state.", "With spin–orbit coupling a gap in r²SCAN+rVV10 is usually too narrow, so it needn't be nearer the real one than the gap without."], "caution": "Some of these results are doubtful; see the notes after them.", "values": {"host_band_gap_eV": 1.45, "stable_charges": [0], "transition_levels": [], "formation_energy_with_fermi_level_at_valence_band_top_eV": {"0": 0.73, "-2": 4.24}, "formation_energy_with_fermi_level_in_mid_gap_eV": 0.73, "growth_for_these_energies": {"favours_the_defect": "most", "chemical_potentials_from_elements_at_0_K_eV": {"F": -3.38, "I": -1.06}, "in_equilibrium_with": ["solid Tc₃Se₄F (structure by analogy)"]}}, "structure": {"cell": {"a": 6.585, "b": 12.039, "c": 11.313, "beta": 115.6}, "sites": [["Tc", "4e", 0.0355, 0.1422, 0.4492], ["Tc", "4e", 0.0412, 0.0564, 0.6606], ["Tc", "4e", 0.3027, 0.5227, 0.0614], ["Se", "4e", 0.2215, 0.7102, 0.9584], ["Se", "4e", 0.2679, 0.0662, 0.3412], ["Se", "4e", 0.2996, 0.6029, 0.2634], ["Se", "4e", 0.3679, 0.1637, 0.6675], ["I", "4e", 0.112, 0.1335, 0.9084]], "relaxed_in": "r²SCAN+rVV10", "starting_structure": "a calculated one from the Materials Project"}, "ground_state": {"method": "r²SCAN+rVV10", "program": "our DFT code", "energy_above_hull_meV_per_atom": 0, "magnetic_order": "none"}, "notes_on_the_results": {"notes": ["Aligned by the mean electrostatic potential, HSE06's valence-band top lies 0.22 eV below r²SCAN+rVV10's, and its conduction-band bottom 0.20 eV above r²SCAN+rVV10's, whose gap is 1.03 eV with the supercell's settings. These values leave out spin–orbit coupling, which narrows the ground state's gap by 0.17 eV. Unless it is said below, a deep level stays put while those edges move, so its depth changes by that edge's shift.", "The defect is neutral at every Fermi level, with no level in the gap. No negative state was found to be stable in the gap (though the crossing (0/−1) lies only 0.13 eV inside the conduction band).", "At a charge of 0, it has 2 Tc at 2.24 Å, where I had 2 Tc at 2.79 to 2.82 Å, and lies 1.0 Å off the site.", "These numbers aren't settled, and are only for information. With the Fermi level at the valence-band top, the formation energy came out at 2.31 eV at a charge of −1.", "With the Fermi level at the valence-band top, the formation energy is 3.15 eV at a charge of +2 and 3.30 eV at +1. By these runs those charges are never stable, and in a larger cell the defect may not keep them.", "At a charge of −2, where it isn't stable, the last carriers may be the band's own, which only so small a cell holds near the defect. An electron that might trap itself beside it wasn't sought. Only the nearest neighbours are listed, so longer bonds may be left out.", "The remaining notes are on the crystal's structure and ground state.", "The ground state's band edges weren't searched for again with spin–orbit coupling, so its gap with that may be too wide.", "At its size, the gap in r²SCAN+rVV10 is typically 20 to 40% too narrow, by our tests, and can be under half the real one."], "on_the_method": {"known_error": "This sort of defect wasn't checked systematically, but donors' levels deeper than 0.1 eV were 0.4 eV from measured ones on average, and anion vacancies' 0.6 eV; formation energies were 0.5 eV off for Schottky and Frenkel pairs, nearly all in halides, and a like calculation of neutral oxygen vacancies was 0.8 eV off."}}, "run_times": {"this_property": ["Our DFT code, r²SCAN single point (32 atoms, 12 k-points): 40 s on 4 vCPUs (Intel Xeon).", "Our DFT code, r²SCAN single point (32 atoms, 63 k-points): 25 s on 16 vCPUs (AMD EPYC).", "Our DFT code, r²SCAN single point with band energies, 3 runs (32 atoms): from 15 s (12 k-points, bands at 11 k-points) to 35 s (12 k-points, bands at 48 k-points) on 16 vCPUs, summing to 71 s.", "Our DFT code, HSE06 single point with band energies (32 atoms, 12 k-points, bands at 1 k-point): 7.4 min on 32 vCPUs (Intel Xeon).", "Our DFT code, r²SCAN DFPT Γ-point phonons, permittivity and Born charges with their ground state (32 atoms, 36 k-points, further k-points of its own for the field's response): 15 min on 16 vCPUs (Intel Xeon).", "pydefect, finite-size charge corrections, 18 runs: 2 to 3 s each on 4 vCPUs, summing to 39 s.", "Its runs, timed or not, include those on the perfect crystal, and any on an element, but not those behind its hull of competing phases."]}}